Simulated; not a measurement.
{"film": "amorphous In–Sn–Zn oxide (In:Sn:Zn = 3:1:2)", "defect": "one added H", "series": "Added H atoms in amorphous In–Sn–Zn oxide (In:Sn:Zn = 3:1:2), from site to site", "method": "Plane-wave PAW DFT in our DFT code, at the one k-point (¼, ¼, ¼) and at the film's own fixed lattice. r²SCAN found the structures, with the middle of a smooth cutoff at 330 eV in the searches and then at 540 eV. HSE06, DD-PBE0 and HISS are single points at those structures, at 510 eV. DD-PBE0 has 1/ε∞ = 0.251 of exact exchange, by the film's calculated ε∞, and HISS is a double range-separated hybrid. An even number of electrons was relaxed without spin, and then tested for a lower magnetic state in r²SCAN, but in the hybrids only at saddles with a narrow gap. \"HSE06, relaxed\" is no single point, but has each structure converged again in HSE06. At each charge DFT relaxed starting structures about the site, and for a full shell that stayed there a learned potential proposed more. The lowest form at the site was taken, which needn't be the lowest in the cell. Where hops were searched, it then settled, step by step, into any lower minimum that it reaches with its electrons kept, either over less than 0.2 eV or, if that minimum is no hop away, by a way no higher than its lowest hop. Values are for the settled form unless they say otherwise. H was searched throughout one sphere, of radius 3.5 Å about an O, so its forms lie at different places. At +1 it's a hydroxyl. At −1 it was searched as H⁻ on metal, and separately as a hydroxyl beside two electrons that metals trap within 4.2 Å of the H, and a level takes the lower of those in each method unless it says otherwise. That second search mostly began by drawing two metals together as the O between them made way, or by making room for a lone pair on any Sn, Sb or Ge. It had no learned potential, hops or settling, so how fast its form arises is unknown, and charge 0 wasn't started from it. A formation energy has the Fermi level at the conduction edge, counts O from ½O₂ and H from ½H₂ at rest, and has Kumagai and Oba's correction for a charge's images. A level (q/q′) is the Fermi level at which those charges tie. Levels are counted from the same method's conduction edge in the perfect cell, with its atoms at rest, so a negative one is in the gap and a positive one in the band. That edge is at Γ, from a 2×2×2 mesh. Electrons that spread over more than a quarter of the atoms are the band's, and give no value. Atoms' shares and charges, lengths and harmonic wavenumbers are r²SCAN's. A free energy adds the ideal gas and three modes for each atom that comes or goes, and no other change in the film's vibrations or edges. To see whether the glass itself had relaxed, each full shell's form was undone, with any missing O put back in the best of up to 25 holes. A form one hop away wasn't, and may include such a gain. It's the end of one of the lowest few hops, and others may end lower. A metal counts as bonded to O and to H within 2.65 and 2.45 Å for In, 2.6 and 2.35 Å for Sn and 2.5 and 2.25 Å for Zn. A bond to O is broken or made if it passes that by 0.15 Å on both sides. Coordinates are in Å from the O, the vacant site, the H or the middle of two H.", "film's_making": "The film is modelled by 6 cubic and periodic cells of 145 atoms, with no surface and no hydrogen of their own. They're fully oxidised (In at +3, Sn at +4, Zn at +2), so no cation dopes them, and they have no carriers. A learned potential cooled each from a melt, at 30 K/ps from 1,900 to 700 K, at no pressure. Its cations began mixed at random, and cells so small can't show whether they would separate. r²SCAN relaxed the cells to zero pressure, though a cube keeps a shear stress, mostly of 1 to 2 GPa, and aged them: it put a vacancy (neutral, and +2) or a proton at each O, or a hydride beside each metal atom, relaxed, undid that and relaxed again, and kept forms that were over 0.04 eV lower with no O–O or metal–metal bond. A wider search can still find lower ones. A sputtered or ALD film isn't made so, and its structure may differ.", "known_errors": "A random sample of defects was repeated, across some tens of amorphous oxides of In or Sn with various other cations. At the same structures, 34 r²SCAN levels differed in VASP by 0.03 eV, and 70 formation energies by 0.05 (root mean squares; 2 and 4% of the gap). From each method's conduction edge, 136 levels lay on average 0.53 eV higher in r²SCAN than in the RPA with G₀W₀'s edge, and 0.38 higher in HSE06 (20 and 14% of G₀W₀'s gap). DD-PBE0's and HISS's differed from the RPA's by 2 and 4% of it (root mean squares), though their gaps are 19 and 23% wider. None of those was a one-electron level, or that of a hydroxyl's own search. At 16 sites in ten oxides with other cations than In, Ga and Zn, about 50% more starts were added to r²SCAN's search for a hydroxyl at −1. Fourteen kept their energy within 0.05 eV. One came out 0.09 eV higher, and one 0.74 lower, which lowers its level by about a third of r²SCAN's gap. The following tests are of the same methods in amorphous In–Ga–Zn oxides. At 34 sites r²SCAN's search was repeated with twice the effort and another seed. Of their 60 forms, 49 kept their energy within 0.05 eV. Seven came out lower, by up to 0.4 eV (about 30% of r²SCAN's gap), and four higher, by up to 0.75. Forms in five compositions were relaxed again in cells eight times as large, in r²SCAN at the lower cutoff and with no new search. Some bare vacancies then gave their electrons to the band, and fell by 0.4 to 1.5 eV (30% of r²SCAN's gap or more), so the small cell can hold forms that a film wouldn't. They were all three neutral ones whose filled level lay within 0.3 eV of the conduction edge, three of 13 from there to 0.7, and seven of nine at +1 within 0.6, but none of 13 deeper forms. With electrons kept at the defect, 39 levels moved by 0.05 eV (root mean square; 4% of that gap), and 81 formation energies by 0.06, but 20 others, in which more than five atoms move over 0.5 Å, by 0.18 (15%). Those tests were made before the hydroxyl was searched at −1. With about twice the starts its energy stayed within 0.05 eV at 17 of 24 sites, fell at six, by up to 0.3 eV (about 25% of r²SCAN's gap), and rose at one, by 0.4. A site then also starts from the whole cell's other minima, which lowered about one in eight, by a median of 0.3 eV and up to 1.2. Others may be missed by as much. In cells eight times as large, 20 forms with two electrons trapped beside one H were relaxed again too. Five of the nine whose filled level lay over r²SCAN's conduction edge or within 0.3 eV of it gave them to the band, but none of 11 deeper ones. With their electrons kept, their levels moved by 0.05 eV (root mean square; 3% of r²SCAN's gap). With the hydroxyl, 13 r²SCAN levels differed in VASP by 0.02 eV (2% of the gap), and 11 lay on average 0.57 eV over the RPA's, HSE06's 0.36 over, DD-PBE0's 0.04 under and HISS's 0.06 over (19, 12, 1 and 2% of G₀W₀'s gap). The correction for images puts its whole charge at the H, which by a model of two point charges lowers its level by about 0.02 eV.", "lab_check": "Nothing that this method gives for defects in this film has been checked against measurements. Against six measured amorphous oxides with Sn or Mg, HSE06's gaps were on average 31% too narrow, and HISS's and DD-PBE0's 12 and 15% off (root mean squares). What follows is of the same method in oxides of In, Ga and Zn alone. We found no measured thermodynamic level or formation energy of this defect in an amorphous film, so those and their trends with composition are unchecked. r²SCAN and HSE06 make H a shallow donor in crystalline ZnO, In₂O₃ and β-Ga₂O₃, as H or muonium is observed to be, while DD-PBE0 and HISS put its (+1/−1) level 0.3 eV under β-Ga₂O₃'s conduction edge. In dense amorphous InGaZnO₄ each method makes the lowest H⁺ stabler than the lowest H⁻ up to the conduction edge, in all eight cells, and in HSE06 no neutral atom was stable at any of 58 sites, as measured carriers and muons imply. A hydroxyl beside two trapped electrons, which was searched after that check, is stabler than the cell's lowest H⁺ at the edge in one of them in DD-PBE0 and HISS, and in none in r²SCAN or HSE06. With no bar set, H⁻'s filled level there (at the 50 or so sites where it stood out from the valence band) was on average 27% shallower in HSE06 than a measured state that grows with H but may be OH's, and 3 to 6% deeper in HISS and DD-PBE0. Five of hydrogen's harmonic wavenumbers in crystalline ZnO and In₂O₃ were 5.3% from measured ones in r²SCAN (root mean square, with the stretches' anharmonicity taken out), which just misses our bar of 5%. HSE06's gap of amorphous InGaZnO₄ is 21% under measured ones, and DD-PBE0's and HISS's are 8 to 9% over.", "cell": {"atoms": "In30 Sn10 Zn20 O85", "side_Å": 12.29, "film's_density_g/cm³": 6.55}, "site": "cell 5, site 111, an O that was chosen at random, apart from its cell's others", "cell's_gap_eV": {"r²SCAN": 1.1, "HSE06": 2.13, "DD-PBE0": 2.83, "HISS": 3.09, "HSE06, relaxed": 2.21}, "calculated_static_permittivity_in_the_correction": 14.7, "charges": [{"charge": "+1", "starting_structures": "59, of which 15 went to another place or bonding", "hydrogen_is": "a hydroxyl", "hydrogen": [{"nearest_O_Å": 1.006, "next_O_Å": 1.63, "between_those_O_Å": 2.6, "nearest_O's_metals": "Sn at 2.05 Å (6 O), Zn at 2.11 Å (4 O), Zn at 2.12 Å (5 O)", "Bader_charge_e": 0.62}], "from_the_chosen_site_Å": 2.37, "film's_change": {"furthest_move": "O by 0.79 Å", "move_over_0.5_Å": "2 O", "bonds_broken": "3 In–O", "bonds_made": "2 In–O and 2 Zn–O"}, "atoms_within_3.5_Å_xyz": "H 0.00 0.00 0.00; O 0.74 -0.54 -0.41; O -0.75 1.05 1.00; Zn 1.74 -0.50 1.46; Sn 1.46 0.55 -1.99; O -0.24 1.79 -1.81; Zn -0.86 -0.09 2.57; Sn -2.02 1.89 -0.41; Zn 1.04 -2.62 -0.15; Zn -2.36 -1.56 0.07; O -2.75 0.09 -0.86; O 2.01 2.09 -0.48; In 0.62 2.72 1.12; O 0.44 -1.56 2.60; O 1.79 1.28 2.13; O -0.88 -2.97 0.27; O -2.22 -1.45 2.12; O 2.71 -2.02 0.78", "H's_wavenumbers_cm⁻¹": [2911, 1228, 900], "formation_energy_eV": {"r²SCAN": -1.19, "HSE06": -1.05, "DD-PBE0": -0.75, "HISS": -0.64, "HSE06, relaxed": -1.03}, "of_which_the_images'_correction_in_r²SCAN_eV": 0.09, "to_add_for_a_free_energy_eV": {"for its H, against 0.05 bar of H₂": {"100 °C": 0.43}}}, {"charge": "0", "searched_without": "any start from the hydroxyl beside trapped electrons, which with one electron may be a form too, and the lowest", "starting_structures": "2, of which 1 trapped their charge elsewhere in the film and 1 gave electrons to the conduction band", "no_form": "r²SCAN found none here, and the hybrids weren't tried."}, {"charge": "−1", "searched_as": "H⁻ on metal", "starting_structures": "45, of which 17 gave electrons to the conduction band and 7 went to another place or bonding", "hydrogen_is": "H on metal", "hydrogen": [{"nearest_O_Å": 2.441, "its_metals": "In at 1.83 Å (5 O), In at 2.31 Å (5 O)", "Bader_charge_e": -0.44}], "from_the_chosen_site_Å": 2.98, "film's_change": {"furthest_move": "O by 1.05 Å", "move_over_0.5_Å": "3 O and 1 Zn", "bonds_broken": "1 In–O and 1 Zn–O", "bonds_made": "2 In–O and 1 Zn–O"}, "atoms_within_3.5_Å_xyz": "H 0.00 0.00 0.00; In -0.25 0.16 -1.80; In 0.55 2.04 0.94; O -0.44 2.23 -0.90; O 1.67 0.48 1.79; In 2.15 -1.19 0.51; O 1.51 -1.34 -1.52; O -1.96 -1.15 -1.88; O 0.72 -2.57 1.28; O -2.78 0.92 0.44; Zn -1.56 -2.63 -0.69; O -0.72 1.74 2.56; Zn -1.95 -1.24 2.40; O -2.64 -1.99 0.82", "H's_wavenumbers_cm⁻¹": [1438, 888, 581], "highest_filled_Kohn–Sham_level_with_over_8%_on_H,_where_near_or_over_the_valence_edge_eV": {"r²SCAN": -1.01, "HSE06": -1.81, "DD-PBE0": -2.5, "HISS": -2.62, "HSE06, relaxed": -1.86}, "formation_energy_eV": {"r²SCAN": 1.69, "HSE06": 1.66, "DD-PBE0": 1.35, "HISS": 1.37, "HSE06, relaxed": 1.61}, "of_which_the_images'_correction_in_r²SCAN_eV": 0.11, "to_add_for_a_free_energy_eV": {"for its H, against 0.05 bar of H₂": {"100 °C": 0.29}}}, {"charge": "−1", "searched_as": "a hydroxyl beside two trapped electrons", "starting_structures": "121, of which 9 went to another place or bonding, 85 gave electrons to the conduction band and 2 trapped their charge elsewhere in the film. The structure given was relaxed from a minimum of another search in this cell", "hydrogen_is": "a hydroxyl", "hydrogen": [{"nearest_O_Å": 0.997, "next_O_Å": 1.57, "between_those_O_Å": 2.56, "nearest_O's_metals": "Zn at 1.92 Å (5 O), In at 2.14 Å (6 O)", "Bader_charge_e": 0.62}], "trapped_electrons": {"of_the_highest_filled_level": "Sn with 4 O has 27% (and gains 0.97 e)"}, "from_the_chosen_site_Å": 3.31, "film's_change": {"furthest_move": "O by 1.66 Å", "move_over_0.5_Å": "2 O", "bonds_broken": "3 In–O and 1 Sn–O", "bonds_made": "3 In–O"}, "atoms_within_3.5_Å_xyz": "H 0.00 0.00 0.00; O -0.91 -0.16 -0.36; O 1.45 0.07 0.58; Zn -1.73 -1.06 1.13; Sn 2.14 1.20 -0.91; Zn 1.67 -1.92 0.82; In -0.89 -0.33 -2.50; O 0.51 2.50 -0.86; O 1.41 -0.09 -2.40; O -0.20 -2.46 1.33; Sn -1.68 2.48 0.77; Zn 2.15 0.17 2.38; O 1.46 -2.82 -0.88; O -0.69 1.97 2.68", "H's_wavenumbers_cm⁻¹": [3034, 1254, 848], "trapped_electrons'_Kohn–Sham_level_eV": {"r²SCAN": 0.09, "HSE06": -0.41, "DD-PBE0": -1.06, "HISS": -0.9, "HSE06, relaxed": -0.57}, "formation_energy_eV": {"r²SCAN": 0.77, "HSE06": 0.59, "DD-PBE0": 0.28, "HISS": 0.36, "HSE06, relaxed": 0.52}, "of_which_the_images'_correction_in_r²SCAN_eV": 0.08, "to_add_for_a_free_energy_eV": {"for its H, against 0.05 bar of H₂": {"100 °C": 0.44}}, "relaxed_at_+1,_in_r²SCAN_at_the_lower_cutoff": {"over_the_form_given_at_+1_eV": 0.06, "film's_furthest_atom_from_its_first_place_Å": 0.98}}], "level_(+1/−1)_from_the_conduction_edge_eV": {"r²SCAN": 0.98, "HSE06": 0.82, "DD-PBE0": 0.51, "HISS": 0.5, "HSE06, relaxed": 0.77}, "that_level_with_each_form_at_−1_eV": {"searched as H⁻ on metal": {"r²SCAN": 1.44, "HSE06": 1.36, "DD-PBE0": 1.05, "HISS": 1.0, "HSE06, relaxed": 1.32}, "searched as a hydroxyl beside two trapped electrons": {"r²SCAN": 0.98, "HSE06": 0.82, "DD-PBE0": 0.51, "HISS": 0.5, "HSE06, relaxed": 0.77}}, "stable_charge_at_the_conduction_edge,_before_any_hop": {"r²SCAN": "+1", "HSE06": "+1", "DD-PBE0": "+1", "HISS": "+1", "HSE06, relaxed": "+1"}, "those_methods_agree_on_it": true, "notes": ["In the second form at −1, in r²SCAN, the highest filled level lies over the conduction edge or within 0.3 eV of it, so in a larger cell the band may take its electrons."], "note_on_the_runs": "A run of rough relaxations has up to four, with the time of all and the steps of the longest.", "run_times": ["rough r²SCAN relaxations of a search, in our DFT code, 66 runs (145 to 146 atoms): 67 to 2,532 s each on 4 vCPUs (AMD EPYC, Intel Xeon).", "relaxations with a learned potential, and not DFT, 2 runs (146 atoms): 6 to 7 s each on one shared H100.", "r²SCAN relaxation and single point, in our DFT code, 7 runs (145 to 146 atoms): 124 to 285 s each on 8 vCPUs (AMD EPYC, Intel Xeon).", "single points in HSE06, DD-PBE0, HISS, with the search for lower states, in our DFT code, 4 runs (145 to 146 atoms): 38 to 51 s each on one H100.", "HSE06 relaxation and single point, in our DFT code, 4 runs (145 to 146 atoms): 19 to 29 s each on one H100.", "r²SCAN force constants by finite differences, in our DFT code, 3 runs (146 atoms): 247 to 589 s each on 8 vCPUs (AMD EPYC, Intel Xeon).", "the molecule H₂ in each method, in our DFT code (2 atoms): 128 s on 8 vCPUs (AMD EPYC).", "single points in r²SCAN, HSE06, DD-PBE0, HISS, with the search for lower states, in our DFT code (145 atoms): 110 s on one H100.", "single points in HSE06, with the search for lower states, in our DFT code (145 atoms): 33 s on one H100."]}